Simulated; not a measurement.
{"material": "amorphous SiO₂/largely crystalline HfO₂ with an oxide layer of 50% Al and 50% Hg", "family": "dipole layers between amorphous silica and largely crystalline hafnia", "design": {"dopant": "Hg", "codopant": "Al", "share": 50}, "added_cations_1e14_per_cm2": {"Al": 3.63, "Hg": 3.63}, "method": "Learned potentials made this structure. NEP89 quenched the two films, and PET-MAD relaxed them, and then, with every mass set to 25 u, melted the middle of the stack at 5000 K, held it at 3200 K for 4.5 ps, cooled it to 1400 K in 9 ps and then to 100 K, and relaxed it. r²SCAN at 500 eV (PAW, Γ point, dipole correction) then relaxed it for up to 12 steps, towards 0.12 eV/Å. Atoms tagged 0 stayed where the potentials put them, and those tagged 2 moved as one body. The undoped stacks' and crystalline oxides' values were calculated beforehand in the DFT code, with the same PAW files. A threshold shift is the vacuum step of a blank, which is the same stack with a layer of HfO₂, less this stack's.", "check_against_measurements": "This method missed its check: for six elements, differences between mean shifts were 0.32 V off, where 0.25 was allowed and predicting no change gives 0.44. That supports a large change's direction, and not its size. The other quantities are unchecked. Measured with Al alone, in other stacks: +40 mV for each 10¹⁴/cm² (Suarez-Segovia et al., IEEE Electron Device Letters), and +0.12 V for 0.56 nm of its oxide (Zheng et al., IEEE Transactions on Electron Devices, 2022). No measured shift was compared for Hg.", "limits": "There is no silicon channel, gate metal or fixed charge, and the layer was put at the interface by hand. The potentials have no explicit long-range electrostatics. PET-MAD's energies favour large dipoles more than r²SCAN's do, so it probably exaggerates differences between layers. The slab's free faces can set its gap. The melt's height is fixed by an assumed volume for each oxide, which the added thickness mostly repeats.", "note": "This is one small glass. Its step scatters from glass to glass by 0.6 to 1.2 V, depending on the layer, so only the mean of many is a prediction. A state's shares are as the DFT code divides it among the atoms, and another division would give other shares.", "zero_of_the_shifts": "The blank only adds HfO₂ to HfO₂, which should shift nothing, yet its vacuum step lies 0.26 ± 0.05 V from that of the stack with no layer, for an unknown cause. So the zero of these shifts is unsure by about that much, and those from the blank were mostly more negative than the measured ones.", "threshold_shift_of_all_cells_V": {"mean": -0.323, "standard_error": 0.075, "cells": 103, "mean_from_the_stack_with_no_layer": -0.052}, "r2SCAN": {"vacuum_step_hafnia_less_silica_eV": -0.993, "slab_gap_eV": 0.437, "highest_filled_state_shares": {"O": 0.94, "Si": 0.0, "Hf": 0.04, "Al": 0.0, "Hg": 0.01}, "lowest_empty_state_shares": {"O": 0.49, "Si": 0.02, "Hf": 0.01, "Al": 0.01, "Hg": 0.47}, "threshold_shift_V": 0.259, "largest_force_left_eV_per_angstrom": 0.567, "dopants": {"Al": {"effective_coordination_number": 3.88, "oxygen_bond_angstrom": 1.777, "share_of_its_oxygens_on_Si": 0.5, "share_of_its_oxygens_on_Hf": 0.43}, "Hg": {"effective_coordination_number": 2.11, "oxygen_bond_angstrom": 2.11, "share_of_its_oxygens_on_Si": 0.5, "share_of_its_oxygens_on_Hf": 0.6}}, "Si_O_Si_bridges": 43, "oxygens_on_one_Si": 10, "O_O_bonds": 0}, "structure_from_the_learned_potentials": {"cell_angstrom": [10.5, 10.5, 29.0], "elements": "O O Si O O O O O O O Si O O O Si Si O O Si Si O O Si Si O O Si O Si Si O Si Si Si Si Si O Si Si O Si O Si O O O O O Si O O O O O O Si O O O O O O O Si O O Si O O O O O O Hf Hf Hf O O O Hf O O O O O Hf O O O Hf Hf Hf O O O Hf O O O O O Hf O O O O O O O Hf O O O O Hf O Hf O O Hf Hf O O O Hf O O O O O Hf O Hf Hf Hf Hf O Hf O O O Hf O Hf O O O Al O Hg Hg Al O O Hg Hg Al O Al O O O", "tags": "101000101101001011110110100000111000111111111010111100001000001000010111221122212111221111121222212112122121221211111212211122222221111211122221111111111111111111", "positions_angstrom": [[8.41, 8.891, 10.138], [10.096, 2.97, 6.216], [2.35, 10.129, 12.939], [10.276, 7.886, 8.339], [8.275, 9.634, 7.695], [0.673, 5.413, 7.457], [7.93, 3.512, 10.498], [6.567, 9.819, 5.55], [1.192, 6.301, 9.882], [1.376, 0.766, 12.238], [7.968, 6.648, 6.564], [8.793, 5.342, 13.274], [10.433, 0.871, 7.76], [6.603, 4.826, 8.557], [7.648, 6.258, 12.64], [10.237, 1.318, 6.205], [4.201, 5.477, 14.7], [7.474, 1.354, 14.799], [6.974, 0.525, 13.511], [1.468, 5.102, 10.947], [8.426, 7.992, 5.709], [3.773, 1.988, 11.359], [4.339, 1.821, 12.862], [3.906, 7.888, 8.115], [1.488, 9.401, 14.049], [9.047, 0.356, 5.581], [1.273, 0.52, 8.591], [5.052, 3.951, 6.735], [8.095, 9.594, 6.083], [8.754, 8.41, 8.647], [5.296, 3.977, 10.658], [4.435, 8.454, 11.215], [3.958, 3.154, 10.238], [2.573, 0.771, 6.051], [4.541, 2.48, 7.186], [5.128, 10.182, 6.216], [3.64, 0.472, 13.621], [0.771, 1.011, 10.787], [7.564, 9.062, 11.532], [8.082, 7.807, 12.425], [6.721, 4.559, 10.187], [4.428, 7.13, 12.1], [4.212, 3.928, 15.094], [2.708, 4.195, 10.345], [1.747, 5.634, 12.43], [2.347, 10.496, 7.487], [3.173, 9.348, 11.783], [4.578, 6.407, 7.966], [9.503, 3.308, 10.206], [0.074, 4.228, 10.991], [7.078, 5.812, 11.161], [9.864, 1.803, 10.737], [7.896, 7.128, 8.134], [5.435, 1.147, 6.898], [3.135, 2.264, 6.39], [9.962, 4.317, 7.178], [7.962, 10.446, 12.319], [4.354, 2.448, 8.792], [2.32, 7.533, 7.876], [6.473, 6.124, 6.207], [8.878, 5.3, 6.454], [1.109, 0.936, 5.37], [4.096, 8.347, 9.632], [0.96, 6.769, 8.351], [9.624, 3.639, 8.625], [4.681, 8.892, 7.101], [5.628, 5.337, 7.358], [1.705, 1.75, 9.591], [3.78, 10.468, 5.292], [5.958, 9.086, 11.219], [3.859, 3.059, 13.748], [0.753, 10.121, 9.867], [5.822, 5.647, 21.698], [7.077, 2.145, 23.279], [8.671, 0.379, 18.108], [6.011, 9.241, 19.54], [8.545, 5.649, 21.884], [5.823, 2.146, 21.697], [5.785, 0.396, 23.654], [0.724, 9.389, 16.078], [5.783, 7.402, 23.653], [1.956, 7.435, 19.893], [4.723, 0.409, 20.053], [9.84, 0.281, 16.419], [0.53, 3.898, 23.646], [9.661, 7.398, 22.172], [7.13, 6.107, 17.695], [7.225, 0.436, 19.788], [4.468, 2.186, 18.163], [0.822, 9.132, 19.526], [8.566, 7.409, 18.451], [7.079, 9.144, 23.279], [4.481, 9.154, 18.151], [3.297, 2.148, 21.893], [5.825, 9.142, 21.696], [9.66, 3.897, 22.171], [0.531, 0.397, 23.646], [9.906, 7.383, 20.06], [8.547, 9.146, 21.885], [1.964, 0.32, 19.46], [7.074, 1.654, 17.614], [4.409, 7.4, 22.184], [6.413, 6.342, 13.755], [8.226, 7.396, 23.702], [2.972, 3.898, 23.706], [4.648, 7.362, 20.025], [5.784, 3.9, 23.654], [9.94, 3.914, 20.161], [8.224, 3.898, 23.698], [1.822, 9.146, 23.279], [7.196, 3.897, 19.343], [0.53, 7.397, 23.646], [9.597, 5.494, 18.262], [1.917, 2.294, 17.936], [5.955, 5.634, 19.486], [4.539, 5.672, 18.046], [0.734, 2.123, 19.526], [0.573, 5.642, 21.69], [1.98, 8.82, 17.685], [1.823, 5.645, 23.278], [7.078, 5.648, 23.279], [1.884, 3.912, 19.824], [7.444, 9.131, 18.007], [9.969, 8.91, 18.029], [9.66, 0.398, 22.173], [3.295, 9.15, 21.893], [2.971, 0.398, 23.708], [3.295, 5.649, 21.892], [0.57, 2.145, 21.691], [8.226, 0.396, 23.701], [4.411, 0.398, 22.184], [9.938, 0.337, 19.906], [0.744, 5.647, 19.568], [3.353, 0.473, 17.823], [3.328, 7.367, 18.4], [4.411, 3.9, 22.182], [3.081, 3.715, 16.212], [5.996, 2.067, 19.49], [2.186, 0.404, 16.2], [0.572, 9.143, 21.691], [8.543, 2.147, 21.885], [1.824, 2.147, 23.278], [2.969, 7.398, 23.706], [3.238, 3.936, 18.256], [5.908, 1.557, 12.78], [4.161, 8.202, 14.872], [0.021, 7.622, 15.476], [4.71, 9.83, 14.89], [5.664, 3.406, 15.654], [6.72, 5.936, 15.756], [9.922, 3.808, 14.274], [8.86, 3.923, 18.77], [7.172, 7.357, 19.879], [4.923, 0.543, 16.14], [0.976, 2.266, 15.699], [0.809, 6.698, 13.891], [6.26, 1.769, 16.056], [4.693, 3.951, 20.021], [4.634, 6.893, 13.811], [2.038, 5.729, 18.015], [6.183, 9.72, 14.005], [9.578, 2.372, 18.264]]}, "structure_after_r2SCAN": {"cell_angstrom": [10.5, 10.5, 29.0], "elements": "O O Si O O O O O O O Si O O O Si Si O O Si Si O O Si Si O O Si O Si Si O Si Si Si Si Si O Si Si O Si O Si O O O O O Si O O O O O O Si O O O O O O O Si O O Si O O O O O O Hf Hf Hf O O O Hf O O O O O Hf O O O Hf Hf Hf O O O Hf O O O O O Hf O O O O O O O Hf O O O O Hf O Hf O O Hf Hf O O O Hf O O O O O Hf O Hf Hf Hf Hf O Hf O O O Hf O Hf O O O Al O Hg Hg Al O O Hg Hg Al O Al O O O", "tags": "101000101101001011110110100000111000111111111010111100001000001000010111221122212111221111121222212112122121221211111212211122222221111211122221111111111111111111", "positions_angstrom": [[8.481, 8.882, 10.139], [10.096, 2.97, 6.216], [2.532, 10.286, 12.771], [10.276, 7.886, 8.339], [8.275, 9.634, 7.695], [0.673, 5.413, 7.457], [7.901, 3.507, 10.503], [6.567, 9.819, 5.55], [1.174, 6.299, 9.896], [1.432, 0.882, 12.221], [7.968, 6.648, 6.564], [8.731, 5.329, 13.313], [10.433, 0.871, 7.76], [6.603, 4.826, 8.557], [7.646, 6.269, 12.559], [10.237, 1.318, 6.205], [4.116, 5.66, 14.609], [7.788, 1.696, 14.463], [7.153, 0.664, 13.347], [1.421, 5.101, 10.964], [8.426, 7.992, 5.709], [3.823, 1.941, 11.219], [4.524, 1.898, 12.654], [3.906, 7.888, 8.115], [1.791, 9.358, 13.825], [9.047, 0.356, 5.581], [1.273, 0.52, 8.591], [5.052, 3.951, 6.735], [8.095, 9.594, 6.083], [8.754, 8.41, 8.647], [5.262, 4.029, 10.643], [4.515, 8.561, 11.156], [3.936, 3.192, 10.189], [2.573, 0.771, 6.051], [4.541, 2.48, 7.186], [5.128, 10.182, 6.216], [3.794, 0.641, 13.523], [0.773, 1.059, 10.768], [7.669, 9.061, 11.521], [8.178, 7.795, 12.415], [6.703, 4.559, 10.162], [4.321, 7.315, 12.124], [4.368, 4.091, 14.747], [2.666, 4.195, 10.377], [1.651, 5.57, 12.489], [2.347, 10.496, 7.487], [3.35, 9.637, 11.566], [4.578, 6.407, 7.966], [9.474, 3.314, 10.192], [0.012, 4.245, 11.015], [7.088, 5.84, 11.095], [9.85, 1.826, 10.766], [7.896, 7.128, 8.134], [5.435, 1.147, 6.898], [3.135, 2.264, 6.39], [9.962, 4.317, 7.178], [8.132, 10.451, 12.248], [4.354, 2.448, 8.792], [2.32, 7.533, 7.876], [6.473, 6.124, 6.207], [8.878, 5.3, 6.454], [1.109, 0.936, 5.37], [4.188, 8.358, 9.602], [0.96, 6.769, 8.351], [9.624, 3.639, 8.625], [4.681, 8.892, 7.101], [5.628, 5.337, 7.358], [1.671, 1.793, 9.558], [3.78, 10.468, 5.292], [6.063, 9.101, 11.241], [4.145, 3.275, 13.368], [0.768, 10.146, 9.897], [6.517, 5.885, 21.311], [7.772, 2.383, 22.892], [9.248, 0.663, 17.875], [6.657, 9.406, 19.13], [9.24, 5.887, 21.498], [6.518, 2.383, 21.31], [6.48, 0.634, 23.267], [1.297, 9.47, 15.811], [6.478, 7.64, 23.267], [2.666, 7.605, 19.578], [5.397, 0.683, 19.561], [10.706, 0.767, 15.834], [1.225, 4.135, 23.259], [10.356, 7.635, 21.786], [7.801, 6.333, 17.325], [7.915, 0.7, 19.406], [5.24, 2.545, 17.762], [1.467, 9.302, 19.178], [9.269, 7.676, 17.93], [7.774, 9.382, 22.892], [5.051, 9.337, 17.793], [3.992, 2.386, 21.507], [6.52, 9.38, 21.309], [10.354, 4.135, 21.784], [1.226, 0.634, 23.26], [10.585, 7.651, 19.563], [9.242, 9.384, 21.499], [2.628, 0.427, 19.169], [7.734, 2.0, 17.229], [5.104, 7.638, 21.797], [6.373, 6.425, 13.617], [8.921, 7.633, 23.316], [3.666, 4.135, 23.319], [5.374, 7.597, 19.621], [6.478, 4.137, 23.268], [10.637, 4.124, 19.757], [8.919, 4.135, 23.311], [2.517, 9.384, 22.892], [7.906, 4.156, 18.988], [1.224, 7.635, 23.26], [10.265, 5.723, 17.871], [2.72, 2.391, 17.758], [6.659, 5.908, 19.125], [5.214, 5.867, 17.679], [1.383, 2.324, 19.224], [1.268, 5.879, 21.303], [2.381, 8.688, 17.359], [2.518, 5.883, 22.891], [7.773, 5.885, 22.892], [2.58, 4.14, 19.506], [8.031, 9.41, 17.584], [10.51, 9.457, 17.633], [10.355, 0.636, 21.786], [3.99, 9.388, 21.507], [3.666, 0.636, 23.322], [3.99, 5.887, 21.505], [1.265, 2.383, 21.305], [8.921, 0.634, 23.314], [5.106, 0.636, 21.798], [10.594, 0.626, 19.575], [1.412, 5.88, 19.195], [4.124, 0.785, 17.708], [3.966, 7.544, 18.025], [5.106, 4.138, 21.795], [3.152, 3.634, 15.768], [6.702, 2.396, 19.144], [2.953, 0.249, 16.023], [1.267, 9.38, 21.305], [9.238, 2.384, 21.498], [2.519, 2.385, 22.891], [3.664, 7.635, 23.32], [3.888, 4.164, 18.003], [6.085, 1.617, 12.534], [4.388, 8.394, 14.915], [0.166, 7.746, 15.547], [4.82, 10.083, 14.889], [5.84, 3.682, 15.342], [7.058, 6.219, 15.514], [9.625, 3.441, 13.993], [9.553, 4.167, 18.376], [7.902, 7.621, 19.417], [5.4, 0.867, 15.958], [1.595, 2.253, 15.542], [0.772, 6.612, 13.984], [6.624, 2.144, 15.848], [5.374, 4.189, 19.646], [4.648, 7.072, 13.799], [2.707, 5.864, 17.645], [6.339, 9.957, 14.012], [10.278, 2.6, 17.864]]}, "run_times": ["melt and quench of 2 cells with the learned potential PET-MAD, 64 runs (162 atoms): 2,296 to 6,358 s each on 4 vCPUs (AMD EPYC, Intel Xeon).", "r²SCAN relaxation, 126 runs (162 atoms): 115 to 1,462 s each on 16 vCPUs (AMD EPYC, Intel Xeon).", "HSE06 single point, 4 runs (162 atoms): 617 to 666 s each on 16 vCPUs (AMD EPYC)."]}